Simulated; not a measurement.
{"formula": "AuSn4As3", "space_group": "R3m", "property": "optical response and colour of a metal", "method": {"name": "r²SCAN+rVV10", "program": "dft", "known_error": "In our tests on 21 metals, its reflectance near 633 nm missed the measured one by 4 percentage points in the median, but by 19 to 28 in copper, TiN and AuAl₂, and in an earlier test by 38 in VN."}, "notes": ["The spectrum is that of independent particles, without local fields or spin–orbit coupling. The free electrons' damping isn't calculated, but taken as 0.1 eV. The transitions between bands are smeared by 0.1 eV, and their lifetimes, which would smooth peaks and dips, are left out.", "A reflectance is a flat surface's at normal incidence, and the colour is that of its mirror reflection in daylight. They and ε are means over polarisations. The film is free-standing and has that mean ε, and the sunlight is AM1.5G. The sphere is far smaller than the wavelength, and a value for a range is a mean over photon energy.", "Local fields would change ε most for light polarised perpendicular to its layers.", "The lowest plasmon is taken as the first energy at which ε₁ rises through zero with an ε₂ under 2, or under 5 if that zero is sharp. The strongest peak of energy loss can lie far higher. Over 8 eV ε₁ often grazes zero, so the plasmon can be many eV wide, and another zero could have counted. Its energy hasn't been tested against measurement."], "values": {"unscreened_plasma_energy_of_free_electrons_eV": 2.65, "least_unscreened_plasma_energy_over_polarisations_eV": 1.19, "polarisation_of_plasmon_and_onset": "across c", "lowest_plasmon_eV": 13.15, "interband_onset_eV": 0.3, "reflectance_percent": {"450 nm": 41, "550 nm": 40, "633 nm": 41, "650 nm": 40}, "permittivity_at_633_nm": {"ε1": 8.2, "ε2": 13}, "interband_ε2": {"0.5 eV": 11, "0.75 eV": 9.4, "1 eV": 20, "1.25 eV": 18, "1.5 eV": 11, "2 eV": 12, "3 eV": 12, "5 eV": 8.8}, "colour_CIELAB": {"L*": 69, "a*": 1, "b*": -1, "C*": 2}, "sunlight_absorbed_by_an_opaque_piece_percent": 58, "daylight_through_a_10_nm_film_percent": 34, "width_of_hyperbolic_range_eV": 0.16, "absorption_of_a_small_sphere_in_water_um2_per_um3": {"400 to 700 nm": 12, "700 to 1350 nm": 6.1}, "mean_interband_ε2_from_800_to_2500_nm": 15}, "structure": {"cell": {"a": 4.068, "c": 50.571}, "sites": [["Au", "3a", 0, 0, 0], ["Sn", "3a", 0, 0, 0.0525], ["Sn", "3a", 0, 0, 0.3083], ["Sn", "3a", 0, 0, 0.5634], ["Sn", "3a", 0, 0, 0.7978], ["As", "3a", 0, 0, 0.2563], ["As", "3a", 0, 0, 0.4884], ["As", "3a", 0, 0, 0.7447]], "relaxed_in": "r²SCAN+rVV10", "starting_structure": "a calculated one from the Alexandria database"}, "ground_state": {"method": "r²SCAN+rVV10", "program": "dft", "energy_above_hull_meV_per_atom": 107, "magnetic_order": "none"}, "notes_on_the_results": {"notes": ["The free electrons' plasma energy is 2.65 eV (3.1 across c and 1.2 along c). The plasmon is given for light polarised across c, where the crystal conducts best. That polarisation's ε₁ first rises through zero at 0.78 eV, but with an ε₂ of 6.4 that is too damped to count as a plasmon. The lowest zero that is sharp, or has little loss, is the plasmon at 13.15 eV.", "Up to 8 eV, the mean ε₂ of the transitions between bands has local peaks of 23 at 1.1 eV and 15 at 4.0 eV. For light polarised across c, the ε₂ of the transitions between bands first reaches 1 at 0.30 eV. A clear window, in which it stays under 1 just above the plasmon, is looked for only where the plasmon lies under 5 eV.", "At 633 nm, by axis, ε is 9.8 + 9.7i across c and 5.0 + 18i along c. Depending on the polarisation, it reflects 37% across c and 49% along c, a contrast of 12 points.", "Between 0.5 and 5 eV, a small sphere of it in water absorbs with its most prominent peak at 0.76 eV, where its cross-section for each volume is 7.8 μm² per μm³ and ε is −1.9 + 6.8i for the polarisation that absorbs most. By 5 eV that cross-section has risen further, to 61. The sphere's plasmon needs ε₁ near −3.5 and a small ε₂.", "From 0.3 eV, the lowest energy that is looked at, to 0.46 eV the crystal is hyperbolic: ε₁ is negative for one polarisation and positive for another, and in both larger in size than ε₂. The loss matters least at 0.30 eV, where ε is −75 + 34i across c and 23 + 5.5i along c. Its upper end is set by the negative ε₁, and just beyond it ε is −19 + 19i across c."]}, "run_times": {"this_property": ["r²SCAN+rVV10 single point with independent-particle optics (8 atoms, 242 k-points, 121-point k-mesh for the optics, 127 bands, k·p interpolation between the k-points): 72 s on 4 vCPUs (AMD EPYC)."]}}